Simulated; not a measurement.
{"formula": "ScPt", "space_group": "Pm-3m", "property": "relaxed structure and ground state", "method": {"name": "r²SCAN", "program": "VASP 6.6.1", "in_general": "The crystal is relaxed with density functional theory in VASP, a plane-wave PAW code, using r²SCAN, a meta-GGA functional, with spin. DFT starts from a learned potential's guess (PET-MAD or PET-OMat) where that lies near the starting structure, and from the starting structure too where the guess goes far. A few collinear magnetic orders are tried wherever a moment survives, and the relaxation keeps the starting symmetry unless such an order lowers it. All this is at 0 K, for perfectly ordered crystals, without zero-point energy, spin–orbit coupling, a Hubbard U or long-range dispersion forces. VASP gives the energies, forces and stresses, and our own optimiser moves the atoms and the cell, with the stress corrected for the finite cutoff."}, "values": {"volume_Å3_per_atom": 17.7, "density_g_per_cm3": 11.26, "formation_energy_eV_per_atom": -1.308, "cohesive_energy_eV_per_atom": 6.15, "band_gap_eV": 0.0, "magnetic_order": "none"}, "structure": {"cell": {"a": 3.284}, "sites": [["Sc", "1a", 0, 0, 0], ["Pt", "1b", 0.5, 0.5, 0.5]], "relaxed_in": "r²SCAN", "starting_structure": "a measured one from the Crystallography Open Database", "before_relaxation": {"space_group": "Pm-3m", "cell": {"a": 3.268}, "sites": [["Sc", "1a", 0, 0, 0], ["Pt", "1b", 0.5, 0.5, 0.5]]}}, "measured": ["Measured at an unlisted temperature: a = 3.268 Å (Physical Review, Section A 137, 119, 1965; COD 1523662). The relaxed volume is 1.5% larger."], "notes_on_the_results": {"notes": ["Relaxed ScPt: space group Pm-3m, 2 atoms in the primitive cell, 17.70 Å³ per atom, 11.26 g/cm³", "Neighbours: Sc has 8 Pt at 2.84 Å and 6 Sc at 3.28 Å. Pt has 8 Sc at 2.84 Å and 6 Pt at 3.28 Å.", "Formation energy: −1.308 eV per atom, from hcp Sc (space group P6_3/mmc, ferromagnetic in r²SCAN, unlike the real metal; the moments lower it by about 40 meV per atom) and fcc Pt (space group Fm-3m).", "Cohesive energy: 6.15 eV per atom, from free atoms. The elements' own are Sc 4.02, Pt 5.65. These all leave out spin–orbit coupling, which usually lowers a free atom's energy more than a bound one's, and so would probably lower the crystal's cohesive energy by up to about 0.28 eV per atom.", "Magnetism: no moments. No lower state came from starting with parallel spins.", "Band gap (r²SCAN): none, so it is a metal. The density of states at the Fermi level, averaged over about 0.1 eV, is 0.54 per eV per atom."]}, "run_times": {"this_calculation": ["VASP, r²SCAN single point, 3 runs (2 atoms, light settings): from 24 s (1,024 k-points) to 48 s (1,024 k-points, spin-polarised) on 4 vCPUs (AMD EPYC), summing to 1.7 min.", "The learned potential PET-OMat, finite-difference Hessian to precondition DFT's relaxation, 2 runs (2 atoms): 8 to 13 s each on 4 vCPUs.", "VASP, r²SCAN relaxation, 2 runs (2 atoms, 2 steps): 61 s (1,372 k-points) and 73 s (3,456 k-points) on 4 vCPUs (AMD EPYC).", "VASP, r²SCAN single point with band energies (2 atoms, 1,372 k-points, bands at 140 k-points): 56 s on 4 vCPUs (AMD EPYC).", "Together these used 21 vCPU-minutes."]}}